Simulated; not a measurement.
{"formula": "HfAg", "space_group": "P4/nmm", "property": "relaxed structure and ground state", "method": {"name": "r²SCAN0", "program": "dft", "in_general": "The crystal is relaxed with density functional theory in a plane-wave PAW code, using r²SCAN0, a hybrid of r²SCAN with a quarter of exact exchange, with spin. DFT starts from a learned potential's guess (PET-MAD or PET-OMat) where that lies near the starting structure, and from the starting structure too where the guess goes far. A few collinear magnetic orders are tried wherever a moment survives, and the relaxation keeps the starting symmetry unless such an order lowers it. All this is at 0 K, for perfectly ordered crystals, without zero-point energy, spin–orbit coupling, a Hubbard U or long-range dispersion forces. Here r²SCAN relaxes each crystal first and searches its magnetic orders. r²SCAN0 then relaxes it again on a coarser k-mesh, and its energy is corrected to the usual mesh by the change that r²SCAN shows between the two. In HSE06, where we tested it, that leaves an error of about 2 meV per atom in an insulator, and up to 20 in a metal. Where both functionals give a crystal no moments and a gap of over 0.15 eV, and r²SCAN shows that the coarser mesh displaces its structure, that is corrected in the same way."}, "notes": ["r²SCAN0 began from r²SCAN's result, and ran on a coarser k-mesh. Its energy is corrected to the usual mesh by the change that r²SCAN shows between the two, which in a metal leaves it uncertain by 5 to 20 meV per atom."], "values": {"volume_Å3_per_atom": 19.38, "density_g_per_cm3": 12.27, "formation_energy_eV_per_atom": -0.104, "band_gap_eV": 0.0, "magnetic_order": "none"}, "structure": {"origin_choice": 2, "cell": {"a": 3.43, "c": 6.592}, "sites": [["Hf", "2c", 0.25, 0.25, 0.1423], ["Ag", "2c", 0.25, 0.25, 0.6139]], "relaxed_in": "r²SCAN0", "starting_structure": "a calculated one from the Materials Project", "before_relaxation": {"space_group": "P4/nmm", "origin_choice": 2, "cell": {"a": 3.422, "c": 6.572}, "sites": [["Hf", "2c", 0.25, 0.25, 0.1415], ["Ag", "2c", 0.25, 0.25, 0.6159]]}}, "notes_on_the_results": {"notes": ["Relaxed HfAg: space group P4/nmm, 4 atoms in the primitive cell, 19.38 Å³ per atom, 12.27 g/cm³", "Neighbours: Hf has 6 Ag (4 at 2.91, 1 at 3.11 and 1 at 3.48 Å) and 8 Hf (4 at 3.07 and 4 at 3.43 Å). Ag has 4 Ag at 2.85 Å and 6 Hf (4 at 2.91, 1 at 3.11 and 1 at 3.48 Å) [4 more Ag at 3.43 Å].", "Formation energy: −0.104 eV per atom, from hcp Hf (space group P6_3/mmc) and fcc Ag (space group Fm-3m).", "Magnetism: no moments. No lower state with moments came from a search in r²SCAN.", "r²SCAN had relaxed the crystal to 19.31 Å³ per atom.", "Band gap (r²SCAN0): none, so it is a metal."]}, "run_times": {"this_calculation": ["r²SCAN single point, 6 runs (4 atoms): from 6 s (400 k-points, light settings) to 16 s (2,700 k-points) on 4 vCPUs, summing to 56 s.", "r²SCAN relaxation (4 atoms, 486 k-points, 5 steps): 13 s on 4 vCPUs (AMD EPYC).", "r²SCAN relaxation (4 atoms, 2,700 k-points, 5 steps): 14 s on 16 vCPUs (AMD EPYC).", "r²SCAN0 relaxation (4 atoms, 405 k-points, 4 steps): 2.5 min on 16 vCPUs (AMD EPYC).", "Together these used 48 vCPU-minutes."]}}